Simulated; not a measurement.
{"formula": "La2PdI2", "space_group": "R-3m", "property": "relaxed structure and formation energy", "method": {"name": "r²SCAN+rVV10", "program": "dft", "known_error": "On layered crystals in our tests, it missed measured formation enthalpies by 0.08 eV per atom and volumes by 1.9% on average. Its competing phases and elements may have used any of our builds. Put on one zero, their energies agreed within 0.13 meV per atom in nine of ten, but about one magnetic run in fifty ended in another state."}, "notes": ["A learned potential took the relaxation's first steps, and DFT finished it. No distortion of lower symmetry was looked for, except any that an order of spins or orbitals brings, so the crystal may be unstable against one.", "The values with spin–orbit coupling rest on a further run, with no atom moved. All the others leave it out.", "The hull is built from a list of measured and predicted phases of these elements, in the same method. Most of those were relaxed by a learned potential and then loosely by DFT, which in a few left the potential's cell as it was.", "In our tests the cohesive energies of 22 transition metals missed by 0.4 eV per atom on average, and a compound carries its elements' errors in proportion.", "Our list of phases has no other structure of this formula, so none was compared."], "caution": "Some of these results are doubtful; see the notes after them.", "values": {"formation_energy_eV_per_atom": -1.277, "energy_above_hull_meV_per_atom": 44, "cohesive_energy_eV_per_atom": 4.44, "band_gap_eV": 0.0, "states_at_fermi_level_per_eV_per_atom": 0.19, "unenhanced_sommerfeld_coefficient_mJ_per_K2_per_mol_of_atoms": 0.46, "density_g_per_cm3": 5.98, "volume_Å3_per_atom": 35.42, "magnetic_order": "none", "formation_energy_with_spin_orbit_eV_per_atom": -1.268, "band_gap_with_spin_orbit_eV": 0.0, "states_at_fermi_level_with_spin_orbit_per_eV_per_atom": 0.19, "dimensions_of_bonding": 2, "is_polar": false, "nearest_neighbours_Å": {"La–Pd": 2.99, "La–I": 3.32}, "neighbours": {"La": "3 Pd at 2.99 Å and 3 I at 3.32 Å", "Pd": "6 La at 2.99 Å [octahedron]", "I": "3 La at 3.32 Å"}, "lowest_mixture_of_other_formulas": [{"formula": "LaI2", "space_group": "P6_3/mmc", "share_of_atoms": 0.6, "formation_energy_eV_per_atom": -1.654, "structure_is_by_analogy": true}, {"formula": "LaPd", "space_group": "Cmcm", "share_of_atoms": 0.4, "formation_energy_eV_per_atom": -0.822, "structure_is_from": "the Materials Project"}], "energy_above_that_mixture_meV_per_atom": 44}, "structure": {"cell": {"a": 4.268, "c": 33.68}, "sites": [["La", "6c", 0, 0, 0.3837], ["Pd", "3a", 0, 0, 0], ["I", "6c", 0, 0, 0.217]], "relaxed_in": "r²SCAN+rVV10", "before_relaxation": {"source": "a calculated one from the Alexandria database", "space_group": "R-3m", "cell": {"a": 4.308, "c": 35.566}, "sites": [["La", "6c", 0, 0, 0.3812], ["Pd", "3a", 0, 0, 0], ["I", "6c", 0, 0, 0.223]]}}, "notes_on_the_results": {"notes": ["The states at the Fermi level are averaged over about 0.1 eV. Its bands overlap so little that this average may be what gives it most of them, so they and the Sommerfeld coefficient are only rough.", "Through its 3 I, La shares corners with 6 La (La–I–La 80°). That count leaves out Pd.", "The strongest bonds, judged by their lengths, form layers, and the shortest contact between those is I–I at 4.19 Å.", "The formation energy is relative to double hcp La, fcc Pd (ferromagnetic in r²SCAN+rVV10, unlike the real metal; the moments lower that metal by about 10 meV per Pd atom) and solid I₂.", "The LaI₂ in the mixture lies 9 meV per atom below a measured form, which is in space group I4/mmm (COD 1529708).", "No lower state came from starting with parallel or opposed spins.", "It has no gap, as the valence and conduction bands overlap, by at least 0.07 eV.", "With spin–orbit coupling it has no gap, as the valence and conduction bands overlap by at least 0.04 eV. Without it there is none, as they overlap by at least 0.07 eV. The two overlaps come from different k-points, so a change in them needn't all be the coupling's.", "Its bands, in r²SCAN+rVV10, touch or overlap only slightly, and that functional can close a real gap."]}, "run_times": {"relaxation_and_ground_state": ["The learned potential PET-MAD, first guess at the structure, which DFT may not use (5 atoms): 11 s on 4 vCPUs (Intel Xeon).", "r²SCAN+rVV10 single point, 11 runs: from 4 s (5 atoms, 100 k-points, spin-polarised, light settings) to 24 s (10 atoms, 50 k-points, spin-polarised, light settings) on 4 vCPUs, summing to 2.1 min.", "r²SCAN+rVV10 relaxation, 2 runs (5 atoms): 10 s (98 k-points, 7 steps) and 14 s (338 k-points, 5 steps) on 4 vCPUs.", "r²SCAN+rVV10 single point with band energies, 5 runs (5 atoms, 169 k-points): from 5 s (bands at 30 k-points) to 66 s (bands at 442 k-points) on 4 vCPUs, summing to 1.8 min.", "r²SCAN+rVV10 single point with density of states (5 atoms, 98 k-points, 784-point k-mesh for the density of states): 11 s on 4 vCPUs (Intel Xeon 6975P-C).", "r²SCAN+rVV10+SOC single point with density of states (5 atoms, 98 k-points, 784-point k-mesh for the density of states): 61 s on 4 vCPUs (Intel Xeon Platinum 8259CL).", "r²SCAN+rVV10+SOC single point with band energies (5 atoms, 98 k-points, bands at 11 k-points): 12 s on 4 vCPUs (AMD EPYC 9R45).", "Together these used 23 vCPU-minutes."]}}